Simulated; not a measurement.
{"formula": "Al2O3", "space_group": "R-3c", "property": "point defect", "of": {"defect": "Cl on O's site"}, "method": {"name": "HSE06 supercell at one k-point, with the atoms relaxed from where r²SCAN left them after a search in PBEsol, and corrected for its size, with r²SCAN's changes of energy in a larger supercell of 190 atoms", "program": "VASP 6.6.1, with our DFT code for the band gap and the permittivities, and pydefect 0.10.1 for the correction", "known_error": "Twenty donors' levels were 0.13 eV from measured ones on average, but the eight deeper than 0.1 eV were 0.3 off and the worst 1.2; those tests had no larger supercell and no relaxation in the hybrid."}, "notes": ["Charges from +1 to −1 were calculated, in a supercell of 80 atoms whose images lie 9.5 Å apart. There, at one mean-value k-point, away from Γ, VASP relaxed eleven defect structures with PBEsol, and then, with r²SCAN, the best at each charge that the defect held. A relaxation stops, often at its first step in the second functional, once it is predicted to gain under 4 meV more in the first or 8 meV in the second, and that gain is counted. One that runs out of steps may have up to 50 meV left. The size correction (after Kumagai and Oba) uses a static permittivity of 9.3 to 11.3 by axis.", "Only the nearest neighbours are listed, so longer bonds may be left out.", "The remaining notes are on the crystal's structure and ground state.", "The gap in r²SCAN is typically 20 to 30% too narrow, by our tests."], "caution": "Some of these results are doubtful; see the notes after them.", "structure": {"cell": {"a": 4.759, "c": 12.995}, "sites": [["Al", "12c", 0, 0, 0.1481], ["O", "18e", 0.3064, 0, 0.25]], "relaxed_in": "r²SCAN", "starting_structure": "a measured one from the Crystallography Open Database"}, "values": {"host_band_gap_eV": 8.09, "stable_charges": null, "transition_levels": [{"charges": "+1/-1", "above_valence_band_eV": null, "below_conduction_band_eV": null}]}, "ground_state": {"method": "r²SCAN", "program": "our DFT code", "energy_above_hull_meV_per_atom": 0, "magnetic_order": "none"}, "notes_on_the_results": {"notes": ["VASP then relaxed the perfect cell and four of the defect's structures in HSE06, on the same lattice. The perfect cell's atoms hardly moved. The valence-band top is the perfect cell's highest level, moved by r²SCAN's step from its k-point to the true top, and the gap of 8.1 eV is HSE06's by our DFT code.", "With r²SCAN, VASP also relaxed the states that are stable or nearly so in a larger supercell, of 190 atoms whose images lie 12.7 Å apart, and corrected them likewise. That changed their energies by −0.04 eV at +1 and −0.17 eV at 0. HSE06 wasn't run in that cell, and its energies at those charges are given the same changes. A still larger cell might move a level by up to as much again, either way.", "As the Fermi level rises through the gap, the defect's charge seems to go from +1 to −1. (+1/−1) isn't settled: at a charge of 0, the study in r²SCAN, with self-interaction taken out, traps its electron, and the hybrid binds it less than that study does, and by under 0.6 eV if at all, starting from a structure from that study. Whatever that state's energy, the charges +1 and −1 cross 7.89 eV above the valence-band top and 0.20 eV below the conduction-band bottom, so the donor level is at least that deep. The charge of −1 may not be stable at all, since the state at a charge of 0 may lie lower.", "Counting from the valence-band top, the study from r²SCAN's energies, in the same gap, has (+1/0) at 7.53 eV. That study's energy at a charge of 0 isn't plain r²SCAN's, whose self-interaction tends to spread a carrier. The trapped electron's energy is taken from its orbital, as calculated in the same structure without that carrier. Not all of that study's levels are settled.", "At a charge of +1, it has 4 Al at 2.13 to 2.25 Å, where O had 4 Al at 1.86 to 1.97 Å. At a charge of −1, it has 3 Al at 2.13 to 2.21 Å, where O had 4 Al at 1.86 to 1.97 Å, and one Al atom has moved 1.1 Å away from the defect's site.", "The defect's own relaxation in HSE06 gained 0.01 eV at +1 and 0.02 eV at −1. With self-interaction taken out, the study in r²SCAN traps an electron 0.56 eV from the conduction-band bottom, at a charge of 0. Methods can differ by half an eV or more on such a carrier, even on one structure.", "These further numbers aren't settled. A state at a charge of 0 isn't counted, since a carrier is bound less than in r²SCAN with its self-interaction taken out. If it is counted, then by HSE06's own states, at +1, 0 and −1, (+1/0) lies 0.21 eV inside the conduction band.", "No starting structure put a second electron into the first one's distortion, so a state with two may lie lower than any here, which would deepen its level or add one.", "HSE06 often makes so wide a gap too narrow, by a few tenths of an eV or, in the widest, by over 2 eV, so levels may lie further from one edge or both than is given, and one just inside the true gap may be missed."]}, "run_times": {"this_property": ["Our DFT code, r²SCAN single point (10 atoms, 100 k-points): 6 s on 4 vCPUs (Intel Xeon).", "Our DFT code, HSE06 single point with band energies (10 atoms, 4×4×4 k-mesh, bands at 1 k-point): 9 s on 16 vCPUs (AMD EPYC).", "Our DFT code, r²SCAN single point with band energies (10 atoms, 6×6×6 k-mesh, bands at 4 k-points): 5 s on 4 vCPUs (Intel Xeon).", "Our DFT code, r²SCAN DFPT Γ-point phonons, permittivity and Born charges with their ground state (10 atoms, 100 k-points, 100-point k-mesh for the density and further k-points of its own for the field's response): 9 s on 16 vCPUs (AMD EPYC).", "pydefect, finite-size charge corrections, 18 runs: 2 to 3 s each on 4 vCPUs, summing to 41 s.", "Its runs, timed or not, include those on the perfect crystal, and the semilocal search for the defect's structures."]}}